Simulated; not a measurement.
{"formula": "K2LiFeH6", "space_group": "P-3m1", "property": "orbital make-up of the electronic states", "method": {"name": "r²SCAN, with Löwdin's projections of the states", "program": "our DFT code", "known_error": "In our tests on 61 crystals, our DFT code and VASP agreed within 0.05 eV on a centre and 1 point on a share nine times in ten, but another choice of orbitals often changes a share by 10 to 60% of itself, and typically moves a centre by 0.1 eV, or by 0.3 for an early metal's d and 0.7 for a metal's p."}, "notes": ["Our DFT code projects the states on free atoms' orbitals, made orthogonal by Löwdin's method, and our own script averages over energy, so counts and shares are approximate.", "A shell's centre is the mean energy of the middle 80% of its filled states, over all its element's atoms, and its marks are the means around their 10% and 90% points. Its count includes its share of the bonds, so a formally empty shell has one too.", "Energies are from the valence-band top, and states are counted down to −12 eV, or −17 for K 3p. A shell may have gaps between its marks, so its centre is a mean and needn't be a level. Weight in a distant band can pull a mark far out, and the centre too.", "The shares of the highest filled and the lowest empty state are means over any states that are degenerate with them. Those within 0.3 eV can differ, since a flatter band nearby can outweigh that state.", "The rest of the states lies in shells that aren't named, such as most elements' outer s, or in no orbital, as between the atoms. Most metals' empty p shells aren't projected on, so their neighbours' counts and shares take in part of that weight.", "The remaining notes are on the crystal's structure and ground state.", "r²SCAN can choose the wrong magnetic order, or give one to a crystal that really has none."], "caution": "The crystal's structure or ground state is in some doubt; see the notes after the results.", "values": {"filled_shells": {"K 3p": {"electrons_per_atom": 6.0, "centre_eV": -14.04, "lower_mark_eV": -14.2, "upper_mark_eV": -13.9}, "Fe 3d": {"electrons_per_atom": 6.9, "centre_eV": -1.54, "lower_mark_eV": -3.6, "upper_mark_eV": -0.1}, "H 1s": {"electrons_per_atom": 1.4, "centre_eV": -3.16, "lower_mark_eV": -5.4, "upper_mark_eV": -2.3}}, "shares_within_0.3_eV_of_the_valence_band_top_percent": {"Fe 3d": 94, "H 1s": 2, "the rest": 4}, "shares_within_0.3_eV_of_the_conduction_band_bottom_percent": {"Fe 3d": 91, "H 1s": 1, "the rest": 8}, "shares_of_the_highest_filled_state_percent": {"Fe 3d": 93, "H 1s": 3, "the rest": 3}, "shares_of_the_lowest_empty_state_percent": {"Fe 3d": 84, "H 1s": 1, "the rest": 15}}, "structure": {"cell": {"a": 5.619, "c": 4.785}, "sites": [["K", "2d", "1/3", "2/3", 0.276], ["Li", "1a", 0, 0, 0], ["Fe", "1b", 0, 0, 0.5], ["H", "6i", 0.1326, 0.8674, 0.7009]], "relaxed_in": "r²SCAN", "starting_structure": "a calculated one, made by putting other elements into a structure from the Materials Project or the Crystallography Open Database and relaxing it with the learned potential PET-OMat"}, "ground_state": {"method": "r²SCAN", "program": "our DFT code", "energy_above_hull_meV_per_atom": 0, "magnetic_order": "antiferromagnetic"}, "notes_on_the_results": {"notes": ["The highest energy at which K 3p holds most of the states is −13.88 eV, and the next band begins 7.35 eV above that.", "The remaining notes are on the crystal's structure and ground state.", "In its magnetic order, a distortion strains the crystal by up to 0.5% and shifts atoms by up to 0.03 Å, which is averaged out in the structure that is given.", "Without a U, the gap in r²SCAN of a compound with moments on an open d shell can be several times too narrow."]}, "run_times": {"this_property": ["Our DFT code, r²SCAN single point with density of states (20 atoms, 5×5×5 k-mesh, 12×12×12 k-mesh for the density of states, spin-polarised): 60 s on 16 vCPUs (AMD EPYC)."]}}